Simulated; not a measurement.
{"formula": "Sr2MgAs2", "space_group": "Cmc2_1", "property": "point defect", "of": {"defect": "interstitial H"}, "method": {"name": "r²SCAN+rVV10 supercell at one k-point, searched from several starting structures in PBEsol, corrected for its size, and set against HSE06's band edges", "program": "VASP 6.6.1, with our DFT code for the band edges and the permittivity, and pydefect 0.10.1 for the correction", "known_error": "Hydrogen's levels were 0.07 eV from measured ones on average in eight semiconductors; formation energies were 0.5 eV off for Schottky and Frenkel pairs, nearly all in halides, and a like calculation of neutral oxygen vacancies was 0.8 eV off."}, "notes": ["Charges from +1 to −1 were calculated, in a supercell of 50 atoms whose images lie 11.6 Å apart. There, at one mean-value k-point, away from Γ, VASP relaxed twelve defect structures with PBEsol, and then, with r²SCAN+rVV10, the best at each charge that the defect held. A relaxation stops, often at its first step in the second functional, once it is predicted to gain under 4 meV more in the first or 8 meV in the second, and that gain is counted. One that runs out of steps may have up to 50 meV left. The size correction (after Kumagai and Oba) uses a static permittivity of 13.5 to 14.2 by axis.", "H₂ is taken as no richer than at 1000 K and 1 bar, and all else is at 0 K.", "Only its likeliest places were calculated, so a lower one may have been missed. Only the nearest neighbours are listed, so longer bonds may be left out.", "The remaining notes are on the crystal's structure and ground state.", "The gap in r²SCAN+rVV10 is typically 20 to 30% too narrow, by our tests."], "values": {"host_band_gap_eV": 1.85, "stable_charges": [1, -1], "transition_levels": [{"charges": "+1/-1", "above_valence_band_eV": 0.83, "below_conduction_band_eV": 1.02}], "formation_energy_with_fermi_level_at_valence_band_top_eV": {"+1": 0.52, "-1": 2.17}, "formation_energy_with_fermi_level_in_mid_gap_eV": 1.25, "growth_for_these_energies": {"favours_the_defect": "most", "chemical_potentials_from_elements_at_0_K_eV": {"H": -0.71}, "in_equilibrium_with": ["H₂ gas at 1000 K and 1 bar"]}}, "structure": {"cell": {"a": 4.438, "b": 16.758, "c": 7.66}, "sites": [["Sr", "4a", 0, 0.0366, 0], ["Sr", "4a", 0, 0.2037, 0.3339], ["Mg", "4a", 0, 0.405, 0.1493], ["As", "4a", 0, 0.1713, 0.7329], ["As", "4a", 0, 0.44, 0.7966]], "relaxed_in": "r²SCAN+rVV10", "starting_structure": "a calculated one, made by putting other elements into a structure from the Materials Project or the Crystallography Open Database and relaxing it with the learned potential PET-OMat"}, "ground_state": {"method": "r²SCAN+rVV10", "program": "our DFT code", "energy_above_hull_meV_per_atom": 0, "magnetic_order": "none"}, "notes_on_the_results": {"notes": ["Aligned by the mean electrostatic potential, HSE06's valence-band top lies 0.23 eV below r²SCAN+rVV10's, and its conduction-band bottom 0.07 eV above r²SCAN+rVV10's, whose gap is 1.54 eV with the supercell's settings. Unless it is said below, a deep level stays put while those edges move, so its depth changes by that edge's shift.", "The level (+1/−1) takes more than one electron at once (negative U), and there the charge 0 lies 0.33 eV higher with its hole self-trapped (and its self-interaction taken out).", "At a charge of +1, it has 1 As at 1.56 Å. At a charge of −1, it has 1 Mg at 2.03 Å and 3 Sr at 2.42 to 2.56 Å.", "The following capture's numbers are only for information, and aren't settled, since one of its two states is never stable. At a charge of 0 the defect can capture an electron from the conduction-band bottom, which frees 1.34 eV. The atoms then move, by 4.4 amu^½ Å in mass-weighted distance, and give 0.85 eV to phonons, so the emission peaks at 0.49 eV. Of that relaxation, 0.11 eV is the correction for the cell's size, mostly for the ions' polarisation beyond it. The motion and its forces are only those within the cell. By the forces that set off that motion, the phonons' mean energy is 72 meV, and so the Huang–Rhys factor is 12. That makes the band 0.58 eV wide at half its height in the cold, and 0.62 eV at 300 K. The two states' parabolas cross 0.07 eV up, which is the classical barrier to capture without light. Any error in HSE06's gap passes into these energies. This capture is at the level (0/−1), 0.50 eV above the valence-band top and 1.34 eV below the conduction-band bottom. That isn't among the levels above, since the state at a charge of 0 misses being stable by 0.33 eV where it comes nearest. In that state the hole traps itself. 44% of its orbital is on one As, with 16% on one H and 7% on one Sr nearby. The As's 2 bonds to Mg, of 2.59 Å, lengthen by 0.04 Å, and its 5 bonds to Sr, of 3.04 to 3.61 Å, lengthen by between 0.00 and 0.05 Å. Farther out, one H at 3.15 Å moves most, by 1.36 Å.", "With the Fermi level at the valence-band top, the formation energy is 1.67 eV at a charge of 0. By these runs that charge is never stable."]}, "run_times": {"this_property": ["Our DFT code, r²SCAN single point, 2 runs (10 atoms): 8 s (45 k-points) and 20 s (160 k-points) on 4 vCPUs (AMD EPYC).", "Our DFT code, r²SCAN single point with band energies, 3 runs (10 atoms): from 11 s (45 k-points, bands at 9 k-points) to 27 s (45 k-points, bands at 62 k-points) on 4 vCPUs (AMD EPYC), summing to 53 s.", "Our DFT code, HSE06 single point with band energies (10 atoms, 45 k-points, bands at 3 k-points): 84 s on 16 vCPUs (AMD EPYC).", "Our DFT code, r²SCAN DFPT Γ-point phonons, permittivity and Born charges with their ground state (10 atoms, 48 k-points, 324-point k-mesh for the density and further k-points of its own for the field's response): 1.7 min on 16 vCPUs (AMD EPYC).", "pydefect, finite-size charge corrections, 20 runs: 2 to 3 s each on 4 vCPUs (AMD EPYC), summing to 45 s.", "Its runs, timed or not, include those on the perfect crystal, and any on an element, but not those behind its hull of competing phases."]}}